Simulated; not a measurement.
{"formula": "LiAg3Mn2O6", "space_group": "C2/m", "property": "magnetocrystalline anisotropy and orbital moments", "method": {"name": "r²SCAN with spin–orbit coupling, in the projected form, by second variation", "program": "dft", "known_error": "On insulators with first-row d³ or high-spin d⁵ ions in our tests, it missed the measured anisotropy by up to 0.35 meV per magnetic atom. On eight of those in the DFT code, second variation missed by up to 0.13 meV, which was half of that crystal's measured value, and gave the wrong sign for one with a tiny anisotropy. r²SCAN has no unique form for spins that can tilt. On 60 random magnets with small cells, in the DFT code but with older PAW data and coarser k-meshes, the spin–orbit part in its multicollinear form, which we trust less, differed from the projected form's by a median of 21%, and had the other sign for 6. In the projected form, second variation came within 10% of self-consistent runs for 56 of the 58 of those that had both."}, "notes": ["Spin–orbit coupling is added to the collinear state by second variation. In r²SCAN the spin moments within atomic spheres are Mn ±2.56 μB. This calculation leaves out the U, so its moments and gap differ from the ground state's. Without spin–orbit coupling, and on a rough k-mesh, the gap is about 1.4 eV.", "The anisotropy is for 0 K, and includes the dipolar energy. We haven't tested the orbital moments against measurements.", "The remaining notes are on the crystal's structure and ground state.", "In our tests on oxides, the gap in r²SCAN with a U missed measured ones by 0.5 eV on average, and was about as often too wide as too narrow.", "r²SCAN+U can choose the wrong magnetic order, or give one to a crystal that really has none."], "values": {"anisotropy_constant_MJ_per_m3": 0.0043, "anisotropy_energy_meV_per_magnetic_atom": 0.0018, "hard_axis": "[103]", "direction_is_clear_of_the_known_error": false, "orbital_moments_μB": {"spins along a": {"Mn": -0.014}, "spins along b": {"Mn": -0.014}}}, "structure": {"cell": {"a": 5.062, "b": 8.758, "c": 6.388, "beta": 105.38}, "sites": [["Li", "2a", 0, 0, 0], ["Ag", "2d", 0, 0.5, 0.5], ["Ag", "4h", 0, 0.1688, 0.5], ["Mn", "4g", 0, 0.3333, 0], ["O", "4i", 0.4132, 0, 0.1627], ["O", "8j", 0.1248, 0.1784, 0.838]], "relaxed_in": "r²SCAN+U (U = 1.7 eV on Mn)", "starting_structure": "a calculated one, made by putting other elements into a structure from the Materials Project or the Crystallography Open Database and relaxing it with the learned potential PET-OMat"}, "ground_state": {"method": "r²SCAN+U", "program": "dft", "energy_above_hull_meV_per_atom": 0, "magnetic_order": "antiferromagnetic"}, "notes_on_the_results": {"notes": ["In the calculated order, spins are parallel out to 5.84 Å, and opposed in all of the Mn–Mn pairs at 6.39 Å and in all at 7.02 Å. The real crystal's pattern can be another.", "The easiest direction comes out as a. Spins along b cost 0.0018 meV per magnetic atom more, and along [103], the hardest, 0.1135. The barrier between the first two is K = 0.0043 MJ/m³, to within about 0.0002 from the k-points and their smearing. K is less than semilocal functionals usually miss by in an insulator, so which direction is easier isn't settled.", "In meV per magnetic atom, the energy along b less that along a is made of +0.0018 from spin–orbit coupling in second variation and +0.0000 from the dipolar fields between the atoms (without a sample's shape). Half the change in each element's spin–orbit energy is Li +0.0000, Ag +0.0005, Mn +0.0015, O −0.0001. That splits what two elements cause together equally between them, and would add up to the first part if second order were exact.", "Orbital moments are means over a site's atoms, projected on orthogonalised (Löwdin) atomic orbitals, in second variation, and positive where parallel to the atom's spin.", "The dipolar part is summed over the spin density of the run without spin–orbit coupling. It leaves out each atom's field on itself, taking an atom to be all the points that lie nearest to it.", "In its projected form, r²SCAN sees the spin density only along the direction that is being tested, so a tilt of the spins away from that direction has no exchange field.", "The finest k-mesh has 360 points, with a smearing of 0.05 eV. The directions are compared by their free energies at that smearing. The PAW data and the cutoff, of 594 eV, are the defaults of the DFT code."]}, "run_times": {"this_property": ["r²SCAN single point (24 atoms, 45 k-points, spin-polarised): 34 s on 4 vCPUs (Intel Xeon).", "NumPy and SciPy, dipolar sum over the spin density: 23 s on 4 vCPUs (Intel Xeon).", "r²SCAN single point with force-theorem magnetic anisotropy, continued from the converged state (24 atoms, 45 k-points, 360-point k-mesh for the non-self-consistent bands, spin-polarised): 5.5 min on 4 vCPUs (Intel Xeon).", "Together these used 26 vCPU-minutes."]}}